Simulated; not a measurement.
{"formula": "Rb3Mg2USe6", "space_group": "C2/m", "property": "effective masses", "method": {"name": "r²SCAN+rVV10 without spin–orbit coupling or phonons, as the bare bands' conductivity masses, averaged over each edge's carriers at 300 K", "program": "The DFT code and BoltzTraP2 26.3.1"}, "notes": ["A carrier's mass is the harmonic mean over directions.", "The distance to the next band is the least at one k-point, among the states within 0.1 eV of the edge.", "The masses are averaged over magnetic domains.", "The moments are held in their order, which a real crystal may have lost at 300 K. Another order, even of nearly the same energy, can halve or double a heavy mass.", "Values are capped at 50 mₑ. A heavier mass is only rough, and the interpolation's noise can make it far too light.", "In reality an actinide's 5f bands are much changed by spin–orbit coupling and by correlation, which are left out, so the figures for any edge that is made of them are only a rough guide.", "The remaining notes are on the crystal's structure and ground state.", "A partly filled 5f shell has several states in r²SCAN, and a calculation can end in one that is up to 0.1 eV per atom above the lowest, with another gap and another ranking of the magnetic orders.", "The ground state's moments on uranium are the spins alone, without the orbital moments that spin–orbit coupling brings. The real moments on uranium, and their order, may be quite different, or they may vanish.", "r²SCAN puts the filled 5f levels of uranium too high and the empty ones too low, so the real gap may be much wider than r²SCAN's.", "With spin–orbit coupling a gap in r²SCAN+rVV10 is usually too narrow, so it needn't be nearer the real one than the gap without.", "r²SCAN+rVV10 can choose the wrong magnetic order, or give one to a crystal that really has none."], "caution": "Some of these results are doubtful; see the notes after them.", "values": {"electron_mass_mₑ": 8.0, "electron_masses_by_direction_mₑ": {"along b": 5.0, "along a": 7.8, "normal to the ab plane": 21}, "electron_density_of_states_mass_mₑ": 8.2, "effective_density_of_conduction_states_at_300_K_per_cm3": 5.9e+20, "distance_to_the_next_conduction_band_of_its_spin_eV": 0.01, "hole_mass_mₑ": "over 50", "hole_masses_by_direction_mₑ": {"along a": "over 50", "along b": "over 50", "normal to the ab plane": "over 50"}, "hole_density_of_states_mass_mₑ": 22, "effective_density_of_valence_states_at_300_K_per_cm3": 2.7e+21, "distance_to_the_next_valence_band_of_its_spin_eV": 0.1}, "structure": {"cell": {"a": 7.037, "b": 12.195, "c": 8.222, "beta": 106.53}, "sites": [["Rb", "2a", 0, 0, 0], ["Rb", "4g", 0, 0.3306, 0], ["Mg", "4h", 0, 0.1664, 0.5], ["U", "2d", 0, 0.5, 0.5], ["Se", "4i", 0.2328, 0, 0.6913], ["Se", "8j", 0.2291, 0.3344, 0.69]], "relaxed_in": "r²SCAN+rVV10", "starting_structure": "a calculated one from the Alexandria database"}, "ground_state": {"method": "r²SCAN+rVV10", "program": "dft", "energy_above_hull_meV_per_atom": 0, "magnetic_order": "antiferromagnetic"}, "notes_on_the_results": {"notes": ["Holes: 790 mₑ along a, 970 along b and 5600 normal to the ab plane, with a harmonic mean of 1200. Their density-of-states mass, with all bands and valleys, is 22.4 mₑ. At the edge's own wavevector, the next band of its spin lies 0.24 eV lower. Among the states within 0.1 eV of the edge, that vertical distance falls to about 0.10 eV.", "HSE06 puts a band edge in another valley, so the masses may differ from these.", "The magnetic cell is twice as large as the crystal's primitive cell. That folds the bands, so the next band can be the same one, brought from another wavevector.", "The remaining notes are on the crystal's structure and ground state.", "The ground state's band edges weren't searched for again with spin–orbit coupling, so its gap with that may be too wide."], "on_the_method": {"known_error": "We have no test on magnets or on bands as narrow as its electrons' and holes', whose masses depend strongly on the functional, and whose real carriers often hop as small polarons."}}, "run_times": {"this_property": ["r²SCAN+rVV10 single point with band energies, 5 runs (24 atoms, 72 k-points, spin-polarised): from 84 s (bands at 46 k-points) to 4.6 min (bands at 320 k-points) on 16 vCPUs, summing to 14 min.", "BoltzTraP2, band interpolation and Boltzmann transport (24 atoms, 26 bands, 572 irreducible k-points): 11 s on 4 vCPUs (AMD EPYC).", "Together these used 3.8 vCPU-hours."]}}